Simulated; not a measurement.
{"formula": "NbMnRuGe", "space_group": "F-43m", "property": "orbital make-up of the electronic states", "method": {"name": "r²SCAN, with Löwdin's projections of the states", "program": "our DFT code", "known_error": "In our tests on 61 crystals, our DFT code and VASP agreed within 0.05 eV on a centre and 1 point on a share nine times in ten, but another choice of orbitals often changes a share by 10 to 60% of itself, and typically moves a centre by 0.1 eV, or by 0.3 for an early metal's d and 0.7 for a metal's p."}, "notes": ["Our DFT code projects the states on free atoms' orbitals, made orthogonal by Löwdin's method, and our own script averages over energy, so counts and shares are approximate.", "A shell's centre is the mean energy of the middle 80% of its filled states, over all its element's atoms, and its marks are the means around their 10% and 90% points. Its count includes its share of the bonds, so a formally empty shell has one too.", "Energies are from the Fermi level, and states are counted down to −12 eV, or −17 for Nb 4d, Ge 4s and Ge 4p. A shell may have gaps between its marks, so its centre is a mean and needn't be a level. Weight in a distant band can pull a mark far out, and the centre too.", "Densities of states are of both spins, and are converged to about 5%, except beside narrow peaks and in dips. Those at the Fermi level are averaged over about 0.1 eV, so beside a steep edge they take in its tail.", "The rest of the states lies in shells that aren't named, such as most elements' outer s, or in no orbital, as between the atoms. Most metals' empty p shells aren't projected on, so their neighbours' counts and shares take in part of that weight."], "values": {"filled_shells": {"Nb 4d": {"electrons_per_atom": 4.1, "centre_eV": -3.53, "lower_mark_eV": -6.4, "upper_mark_eV": -1.9}, "Mn 3d": {"electrons_per_atom": 6.1, "centre_eV": -1.56, "lower_mark_eV": -4.0, "upper_mark_eV": -0.6}, "Ru 4d": {"electrons_per_atom": 7.4, "centre_eV": -3.33, "lower_mark_eV": -5.6, "upper_mark_eV": -1.2}, "Ge 4s": {"electrons_per_atom": 1.3, "centre_eV": -10.33, "lower_mark_eV": -11.1, "upper_mark_eV": -5.6}, "Ge 4p": {"electrons_per_atom": 2.9, "centre_eV": -4.71, "lower_mark_eV": -6.4, "upper_mark_eV": -2.2}}, "states_at_the_fermi_level_per_eV_per_atom": 0.051, "mean_states_per_eV_per_atom_in_ranges_from_the_fermi_level": {"−1.5 to 0 eV": 0.97, "−0.3 to 0 eV": 0.076, "0 to 0.3 eV": 0.039, "0 to 1.5 eV": 0.88}, "shares_at_the_fermi_level_percent": {"Nb 4d": 45, "Mn 3d": 33, "Ru 4d": 16, "Ge 4p": 2, "the rest": 4}, "states_at_the_fermi_level_per_eV_per_atom_of_its_element": {"Nb 4d": 0.092, "Mn 3d": 0.067, "Ru 4d": 0.034, "Ge 4s": 0.0, "Ge 4p": 0.004}}, "structure": {"cell": {"a": 6.043}, "sites": [["Nb", "4a", 0, 0, 0], ["Mn", "4c", 0.25, 0.25, 0.25], ["Ru", "4d", 0.75, 0.75, 0.75], ["Ge", "4b", 0.5, 0.5, 0.5]], "relaxed_in": "r²SCAN", "starting_structure": "a calculated one from the Open Quantum Materials Database"}, "ground_state": {"method": "r²SCAN", "program": "our DFT code", "energy_above_hull_meV_per_atom": 156, "magnetic_order": "none"}, "notes_on_the_results": {"notes": ["Within 1.5 eV of the Fermi level the density of states, per eV and atom and averaged over about 0.1 eV, is highest (2.81) at +1.00 eV. Within 1.5 eV of the Fermi level it is lowest (0.037) at +0.10 eV."]}, "run_times": {"this_property": ["Our DFT code, r²SCAN single point with density of states (4 atoms, 10×10×10 k-mesh, 19×19×19 k-mesh for the density of states): 20 s on 4 vCPUs (AMD EPYC)."]}}